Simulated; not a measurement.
{"material": "amorphous Sn₇₂Al₁₉Ga₉ oxide", "family": "amorphous oxide semiconductors", "design": {"base": "Sn", "second": "Al", "second_percent": 19, "third": "Ga", "third_percent": 9, "fourth": null, "fourth_percent": 0}, "nominal_atomic_percent": {"Al": 6.64, "Ga": 3.15, "O": 65.03, "Sn": 25.17}, "method": "One cell of this glass, which learned potentials quenched from the melt and DFT then relaxed. One cell's values scatter about the glass's. Springs kept the hot anions from pairing. So fast a quench leaves more disorder than a real glass has, and the composition may really crystallise or unmix. VASP then calculated the cells in r²SCAN+rVV10 at one k-point, without spin. A cell counts as relaxed if no force is over 0.15 eV/Å. A learned potential proposes how the ions follow a strain or a field, and directions in which it slides are pinned. That can leave one cell's modulus a fifth too high. The moduli are Voigt's averages, an upper bound. Neighbours are counted within 1.32 times the cation's usual distance to its three nearest anions, and their means are over the cations. The mean bond length averages each kind of bond's median. The formation energy is from the elements' crystals and molecules, whose runs had their own cutoff and k-meshes, with no correction. The electrons' responses are plain r²SCAN's. ε∞ is from our DFT code, by perturbation theory on a 3×3×3 mesh, with the cells as VASP had relaxed them. The ions' part of κ is VASP's, with Born charges from a finite field at one k-point. The spectrum is VASP's, of independent electrons on a 3×3×3 mesh, with the empty bands raised by HSE06's shift. Tauc's line is fitted where α is 30,000 to 200,000 per cm, and no gap is given where it ends well below the cells' lowest transitions. The index is at 633 nm, from our DFT code's ε∞, with that spectrum's dispersion.", "check_against_measurements": {"summary": "Against measurements on dense films and bulk glasses of oxides and oxynitrides, this method's mean error, and its root-mean-square error in a change, were: density 1% low and 5% (45 cases); Young's modulus 18% low and 21% (29 cases); index 1% high and 3% (34 cases); dielectric constant κ 3% low and 37% (76 cases); Tauc gap 13% low and 23% (31 cases, and 1 with no value). Over amorphous materials of all sorts, they were 1% high and 2% for 50 bond lengths, and 1% high and 13% for 53 coordination numbers. No formation energy or thermal conductivity was compared. Those cases had ε∞ from VASP's finite field at one k-point, so the index and κ with our DFT code's ε∞ haven't been compared with measurements.", "properties": {"density": {"bar": "met", "least_change_taken_as_resolved": "12%"}, "Young's modulus": {"bar": "missed, with an error in a change of 21% (23% among films), against a bar of 11% and 64% for predicting no change", "least_change_taken_as_resolved": "26%"}, "refractive index": {"bar": "missed, with an error in a change of 4.1% among films, against a bar of 3.5% and 19% for predicting no change", "least_change_taken_as_resolved": "7%"}, "dielectric constant κ": {"bar": "missed, with an error in a change of 37% (45% among films), against a bar of 15% and 90% for predicting no change", "least_change_taken_as_resolved": "57%"}, "mean bond length": {"bar": "missed, with an error in a change of 2.7% among films, against a bar of 2% and 22% for predicting no change", "least_change_taken_as_resolved": "4%"}, "mean coordination number": {"bar": "missed, with an error in a change of 13% (15% among films), against a bar of 10% and 69% for predicting no change", "least_change_taken_as_resolved": "17%"}}}, "atoms_in_the_cell": {"Al": 7, "Ga": 3, "O": 65, "Sn": 25}, "density_g_per_cm3": 5.984, "youngs_modulus_gpa": 135.33, "mean_coordination": 5.571, "mean_bond_length_angstrom": 2.01, "formation_energy_ev_per_atom": -2.027, "static_dielectric_constant": 12.548, "refractive_index": 2.034, "tauc_gap_ev": 2.757, "bulk_modulus_gpa": 121.102, "shear_modulus_gpa": 51.505, "electronic_dielectric_constant": 3.973, "hse06_gap_between_levels_at_gamma_ev": 2.505, "failures": [], "structure_from_the_learned_potential": {"cubic_cell_side_angstrom": 10.712, "positions_angstrom": {"Al": [[5.534, 2.835, 9.906], [7.606, 3.142, 7.528], [6.742, 1.724, 2.26], [10.549, 3.194, 9.049], [5.298, 8.212, 8.272], [6.702, 9.368, 3.125], [1.692, 1.258, 10.106]], "Ga": [[4.428, 0.698, 8.365], [1.359, 0.92, 5.925], [8.07, 5.156, 9.276]], "O": [[4.559, 4.284, 10.39], [1.412, 7.451, 7.248], [8.797, 3.88, 4.962], [4.241, 7.633, 6.173], [5.831, 7.756, 2.992], [9.585, 4.377, 10.102], [0.658, 3.009, 3.931], [4.586, 0.983, 5.407], [10.158, 1.036, 5.421], [7.417, 1.48, 6.773], [5.756, 2.599, 1.042], [3.602, 5.082, 6.52], [0.968, 3.921, 1.572], [8.735, 0.012, 9.164], [5.312, 6.246, 8.578], [3.63, 8.158, 8.987], [4.956, 7.478, 0.557], [8.348, 8.74, 3.882], [5.866, 0.094, 2.29], [8.694, 3.643, 2.364], [0.244, 4.681, 7.86], [3.276, 5.726, 1.364], [7.831, 0.989, 0.92], [3.67, 8.997, 3.785], [8.468, 6.3, 2.435], [9.376, 2.567, 7.845], [7.009, 3.514, 9.184], [9.428, 9.01, 0.121], [2.699, 1.76, 0.775], [6.562, 8.936, 9.477], [4.424, 2.565, 8.361], [9.263, 6.819, 5.419], [6.685, 6.074, 4.966], [10.627, 1.884, 10.259], [7.702, 1.305, 3.809], [7.319, 8.965, 1.429], [3.136, 3.357, 3.036], [2.768, 0.229, 9.024], [5.584, 0.949, 9.795], [6.323, 9.549, 4.909], [0.931, 10.504, 0.354], [3.101, 6.146, 3.901], [8.655, 9.33, 7.001], [6.025, 5.263, 2.098], [1.603, 2.77, 9.013], [4.998, 9.887, 7.506], [10.31, 1.212, 2.243], [6.165, 3.669, 6.423], [2.371, 5.405, 9.073], [7.734, 6.54, 10.358], [6.08, 3.125, 3.54], [0.997, 5.298, 5.353], [0.202, 5.997, 2.841], [0.951, 8.388, 9.413], [2.364, 8.439, 1.705], [2.507, 9.999, 6.164], [2.176, 2.489, 6.24], [1.83, 0.62, 3.865], [0.537, 0.055, 7.525], [9.429, 6.943, 8.427], [10.654, 9.028, 2.491], [6.65, 7.522, 7.193], [1.054, 8.015, 4.627], [8.156, 4.902, 7.419], [0.244, 6.5, 0.248]], "Sn": [[4.451, 3.993, 1.681], [6.434, 10.346, 0.276], [0.619, 6.432, 8.901], [9.951, 7.528, 3.651], [9.526, 2.199, 3.855], [1.656, 4.732, 3.443], [7.659, 8.16, 5.67], [6.82, 7.012, 1.299], [3.943, 7.367, 2.436], [1.754, 9.438, 3.426], [6.216, 1.974, 5.229], [7.389, 4.769, 3.565], [3.907, 6.222, 10.031], [2.449, 6.745, 5.736], [1.536, 2.001, 2.317], [9.835, 5.082, 6.249], [4.431, 9.69, 5.545], [5.588, 5.685, 6.626], [2.054, 9.299, 8.046], [9.284, 0.582, 7.257], [9.99, 4.958, 1.293], [8.546, 8.633, 9.013], [9.66, 0.401, 0.378], [2.788, 3.623, 7.703], [0.624, 8.499, 0.634]]}}, "structure_relaxed_by_dft": {"cubic_cell_side_angstrom": 10.693, "positions_angstrom": {"Al": [[5.532, 2.837, 9.884], [7.595, 3.133, 7.515], [6.728, 1.727, 2.254], [10.529, 3.183, 9.036], [5.285, 8.194, 8.252], [6.696, 9.366, 3.122], [1.697, 1.254, 10.088]], "Ga": [[4.43, 0.711, 8.321], [1.349, 0.914, 5.913], [8.074, 5.178, 9.237]], "O": [[4.543, 4.281, 10.362], [1.403, 7.439, 7.229], [8.781, 3.862, 4.946], [4.245, 7.627, 6.164], [5.826, 7.749, 2.996], [9.569, 4.369, 10.082], [0.648, 3.005, 3.932], [4.563, 0.99, 5.436], [10.131, 1.012, 5.415], [7.401, 1.47, 6.766], [5.747, 2.599, 1.033], [3.608, 5.071, 6.504], [0.98, 3.907, 1.566], [8.703, 0.003, 9.165], [5.302, 6.236, 8.562], [3.614, 8.141, 8.972], [4.945, 7.481, 0.563], [8.34, 8.733, 3.87], [5.834, 0.103, 2.29], [8.674, 3.628, 2.349], [0.237, 4.663, 7.847], [3.26, 5.723, 1.363], [7.814, 0.989, 0.927], [3.667, 8.997, 3.77], [8.452, 6.289, 2.423], [9.359, 2.561, 7.825], [7.004, 3.524, 9.166], [9.411, 8.976, 0.126], [2.708, 1.757, 0.78], [6.53, 8.923, 9.46], [4.422, 2.582, 8.341], [9.251, 6.802, 5.41], [6.668, 6.058, 4.948], [10.605, 1.877, 10.244], [7.681, 1.286, 3.802], [7.305, 8.966, 1.425], [3.139, 3.35, 3.049], [2.776, 0.234, 9.009], [5.586, 0.961, 9.761], [6.318, 9.545, 4.904], [0.937, 10.481, 0.349], [3.102, 6.141, 3.894], [8.652, 9.299, 7.0], [6.005, 5.252, 2.081], [1.605, 2.77, 9.013], [4.999, 9.861, 7.488], [10.296, 1.198, 2.241], [6.161, 3.656, 6.406], [2.372, 5.404, 9.033], [7.706, 6.571, 10.317], [6.066, 3.116, 3.53], [1.005, 5.283, 5.351], [0.196, 5.971, 2.848], [0.937, 8.37, 9.392], [2.365, 8.42, 1.696], [2.499, 9.984, 6.155], [2.153, 2.494, 6.233], [1.831, 0.621, 3.865], [0.534, 0.056, 7.54], [9.401, 6.903, 8.419], [10.634, 9.012, 2.482], [6.653, 7.504, 7.188], [1.053, 8.006, 4.617], [8.134, 4.897, 7.379], [0.251, 6.477, 0.249]], "Sn": [[4.429, 3.98, 1.666], [6.409, 10.339, 0.276], [0.614, 6.416, 8.879], [9.936, 7.516, 3.644], [9.507, 2.179, 3.849], [1.659, 4.721, 3.447], [7.653, 8.148, 5.659], [6.809, 7.011, 1.3], [3.939, 7.358, 2.439], [1.749, 9.424, 3.413], [6.201, 1.964, 5.217], [7.372, 4.76, 3.547], [3.895, 6.216, 10.015], [2.458, 6.73, 5.734], [1.539, 1.999, 2.32], [9.825, 5.059, 6.224], [4.425, 9.672, 5.534], [5.597, 5.664, 6.619], [2.044, 9.29, 8.038], [9.262, 0.567, 7.26], [9.978, 4.936, 1.293], [8.504, 8.591, 9.015], [9.641, 0.39, 0.381], [2.779, 3.626, 7.691], [0.626, 8.477, 0.631]]}}, "run_times": ["r²SCAN response to a field in our DFT code, 4 runs (100 to 103 atoms): 24 to 30 s each on one H100."]}